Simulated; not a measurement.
{"formula": "La3AuO6", "space_group": "P2/m", "property": "spin–orbit splittings at the band edges", "method": {"name": "r²SCAN with spin–orbit coupling", "program": "dft", "known_error": "In our tests on 11 semiconductors with no atom heavier than tellurium, r²SCAN's split-off energies were typically 5% under the measured ones (in Carrier and Wei, arXiv:cond-mat/0403409), while its gaps are usually too narrow, and its spin splittings have had only one test against measurement (Sakano et al., arXiv:1205.3005)."}, "notes": ["The bands, and so the gap, were made self-consistent with spin–orbit coupling, with no atom moved.", "The crystal has an inversion, which with time reversal keeps every level twofold, so no band's spins are split.", "Coordinates of k are in the reciprocal axes of the conventional cell.", "The remaining notes are on the crystal's structure and ground state.", "In our tests on compounds of Rh, Ir, Pd, Pt or Au with oxygen or a halogen, the gap in r²SCAN was typically 30 to 50% narrower than HSE06's, which may itself be too wide."], "values": {"r²SCAN_gap_without_the_coupling_eV": 2.19, "r²SCAN_gap_with_the_coupling_eV": 2.16, "valence_top_at": "zone-boundary point k = (0.5, 0.5, −0.5)", "conduction_bottom_at": "zone-boundary point k = (0, 0.5, 0.5)", "valence_spin_splitting_meV": 0, "valence_spin_splitting_coefficient_α_eV_Å": 0, "conduction_spin_splitting_meV": 0, "conduction_spin_splitting_coefficient_α_eV_Å": 0}, "structure": {"cell": {"a": 3.993, "b": 5.75, "c": 6.979, "beta": 104.16}, "sites": [["La", "1a", 0, 0, 0], ["La", "2n", 0.3859, 0.5, 0.726], ["Au", "1c", 0, 0, 0.5], ["O", "2j", 0.5, 0.2537, 0], ["O", "4o", 0.1378, 0.2494, 0.3336]], "relaxed_in": "r²SCAN", "starting_structure": "a guess, made by putting other elements into another crystal's structure, and relaxing or resizing it with learned potentials"}, "ground_state": {"method": "r²SCAN", "program": "dft", "energy_above_hull_meV_per_atom": 0, "magnetic_order": "none"}, "notes_on_the_results": {"notes": ["Without the coupling, neither edge is a threefold level that lies clear of the other bands, so no split-off energy is given."]}, "run_times": {"this_property": ["r²SCAN+SOC single point with band energies (10 atoms, 60 k-points, with a search for the band edges over many further k-points): 20 s on 16 vCPUs (AMD EPYC)."]}}